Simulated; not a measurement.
{"formula": "Sr3SbAs2", "space_group": "P-62m", "property": "Mössbauer parameters", "of": {"nucleus": "121Sb"}, "method": {"name": "r²SCAN+rVV10", "program": "dft", "known_error": "In our tests its isomer shifts missed 16 measured ones by 0.5 mm/s on average, and its quadrupole couplings missed 83 measured ones of various elements, three of them Sb's, by 10% in the median."}, "notes": ["The parameters are for atoms at rest. Velocities are for the γ ray of 37.13 keV. The coupling is eQVzz, for the ground level's tabulated quadrupole moment Q of −543 mb (Stone, IAEA, INDC(NDS)-0833, 2021).", "The isomer shift is against InSb, from the density at the nucleus by a straight line that is fitted to the measured shifts of 16 sites. In our tests that line put InSb itself at +0.47 mm/s, and not at zero. How well it ranks similar crystals hasn't been tested.", "Spin–orbit coupling is left out, which can move the gradients at and beside Sb. In our tests it moved some heavy elements' by next to nothing, and Bi's in Bi₂Se₃ by over half."], "caution": "The crystal's structure or ground state is in some doubt; see the notes after the results.", "structure": {"cell": {"a": 8.464, "c": 6.338}, "sites": [["Sr", "3f", 0.33, 0, 0], ["Sr", "3g", 0.6367, 0, 0.5], ["Sb", "2e", 0, 0, 0.2763], ["As", "4h", "1/3", "2/3", 0.2057]], "relaxed_in": "r²SCAN+rVV10", "starting_structure": "a calculated one from the Open Quantum Materials Database"}, "values": {"sites": {"Sb": {"isomer_shift_mm_per_s": 0.57, "quadrupole_coupling_mm_per_s": -19.23, "Vzz_1e21_V_per_m2": 43.9, "asymmetry": 0, "Vzz_axis": "along c (towards a neighbouring Sb)"}}}, "ground_state": {"method": "r²SCAN+rVV10", "program": "dft", "energy_above_hull_meV_per_atom": 21, "magnetic_order": "none"}, "notes_on_the_results": {"notes": ["By Löwdin's projections, Sb's valence shell holds 1.50 s and 3.80 p electrons, of which the p orbital along the axis of Vzz holds 0.93 electrons, and the two across it 1.43 each on average. These counts move charge from anions to cations, so they compare only between sites with like neighbours, and to about 0.03 electron. In our tests such counts followed large changes of a gradient, but not always those of about 10%. In a few test crystals an s electron was worth about −19 mm/s of shift, and a p electron +1.", "The remaining notes are on the crystal's structure and ground state.", "In r²SCAN+rVV10, a gap as narrow as this crystal's is often half the real one, or less."]}, "run_times": {"this_property": ["r²SCAN+rVV10 single point with electric field gradients, 2 runs (12 atoms): 12 s (288 k-points) and 22 s (640 k-points) on 16 vCPUs (AMD EPYC).", "r²SCAN+rVV10 single point (12 atoms, 288 k-points): 22 s on 16 vCPUs (AMD EPYC).", "Together these used 15 vCPU-minutes."]}}